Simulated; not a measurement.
{"formula": "LaNbRh2Sb2", "space_group": "Pmn2_1", "property": "Mössbauer parameters", "of": {"nucleus": "121Sb"}, "method": {"name": "r²SCAN", "program": "dft", "known_error": "In our tests its isomer shifts missed 16 measured ones by 0.5 mm/s on average, and its quadrupole couplings missed 83 measured ones of various elements, three of them Sb's, by 10% in the median."}, "notes": ["The parameters are for atoms at rest. Velocities are for the γ ray of 37.13 keV. The coupling is eQVzz, for the ground level's tabulated quadrupole moment Q of −543 mb (Stone, IAEA, INDC(NDS)-0833, 2021). A site's number counts its element's sites in the structure's order.", "The isomer shift is against InSb, from the density at the nucleus by a straight line that is fitted to the measured shifts of 16 sites. In our tests that line put InSb itself at +0.47 mm/s, and not at zero. How well it ranks similar crystals hasn't been tested.", "Spin–orbit coupling is left out, which can move the gradients at and beside Sb. In our tests it moved some heavy elements' by next to nothing, and Bi's in Bi₂Se₃ by over half.", "Where the asymmetry is near 1, the signs and Vzz's axis say little."], "caution": "The crystal's structure or ground state is in some doubt; see the notes after the results.", "values": {"sites": {"Sb1": {"isomer_shift_mm_per_s": 1.55, "quadrupole_coupling_mm_per_s": 3.56, "Vzz_1e21_V_per_m2": -8.12, "asymmetry": 0.6, "Vzz_axis": "at 58° to its shortest bond (to Rh)"}, "Sb2": {"isomer_shift_mm_per_s": 2.03, "quadrupole_coupling_mm_per_s": -3.02, "Vzz_1e21_V_per_m2": 6.88, "asymmetry": 0.87, "Vzz_axis": "along c"}}, "mean_isomer_shift_mm_per_s": 1.79}, "structure": {"cell": {"a": 4.495, "b": 9.307, "c": 6.503}, "sites": [["La", "2a", 0, 0.1183, 0], ["Nb", "2a", 0, 0.614, 0.0074], ["Rh", "2a", 0, 0.3961, 0.2682], ["Rh", "2a", 0, 0.828, 0.2224], ["Sb", "2a", 0, 0.1499, 0.4961], ["Sb", "2a", 0, 0.6174, 0.5198]], "relaxed_in": "r²SCAN", "starting_structure": "a calculated one from the Open Quantum Materials Database"}, "ground_state": {"method": "r²SCAN", "program": "dft", "energy_above_hull_meV_per_atom": 31, "magnetic_order": "none"}, "notes_on_the_results": {"notes": ["By Löwdin's projections, Sb1's valence shell holds 1.51 s and 3.63 p electrons, of which the p orbital along the axis of Vzz holds 1.23 electrons, and the two across it 1.20 each on average; Sb2's valence shell holds 1.51 s and 3.56 p electrons, of which the p orbital along the axis of Vzz holds 1.16 electrons, and the two across it 1.20 each on average. These counts move charge from anions to cations, so they compare only between sites with like neighbours, and to about 0.03 electron. In our tests an imbalance of under 0.2 electron followed the gradient poorly. In a few test crystals an s electron was worth about −19 mm/s of shift, and a p electron +1.", "The remaining notes are on the crystal's structure and ground state.", "Without spin–orbit coupling, a narrow gap in r²SCAN of a compound of Sb, Te, Hg or Tl can be too wide as well as too narrow."]}, "run_times": {"this_property": ["r²SCAN single point with electric field gradients (12 atoms, 140 k-points): 38 s on 4 vCPUs (AMD EPYC).", "r²SCAN single point (12 atoms, 140 k-points): 51 s on 4 vCPUs (AMD EPYC).", "Together these used 5.9 vCPU-minutes."]}}